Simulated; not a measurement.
{"formula": "CuRhSe2", "space_group": "P2_1/m", "property": "Bader charges", "method": {"name": "r²SCAN, with Bader's analysis of the density", "program": "our DFT code", "known_error": "In our tests on over 100 crystals, our DFT code's and VASP's mean charges of an element differed by 0.01 e in the median, and by about 0.3 e at most, in perchlorates, where our DFT code's match a calculation with all the electrons."}, "notes": ["A Bader charge is not an oxidation state: in a salt it's usually smaller, and in an alloy it also counts how the atoms share the space.", "Our own script averages the atoms' charges, and gives any maximum of the density on a bond between two like atoms of a non-metal or metalloid to those atoms.", "The remaining notes are on the crystal's structure and ground state.", "r²SCAN puts Cu's and Ag's filled d levels too high, so such a compound's gap is typically 0.6 to 1.1 eV too narrow, and can close."], "structure": {"cell": {"a": 6.432, "b": 3.707, "c": 7.306, "beta": 107.27}, "sites": [["Cu", "2e", 0.1546, 0.25, 0.004], ["Rh", "2e", 0.7508, 0.25, 0.4884], ["Se", "2e", 0.134, 0.25, 0.6864], ["Se", "2e", 0.3439, 0.25, 0.3226]], "relaxed_in": "r²SCAN", "starting_structure": "a calculated one from the Alexandria database"}, "values": {"mean_charges_e": {"Cu": 0.3, "Rh": 0.37, "Se": -0.34}, "mean_basin_volumes_Å3": {"Cu": 19.9, "Rh": 15.6, "Se": 23.8}}, "ground_state": {"method": "r²SCAN", "program": "our DFT code", "energy_above_hull_meV_per_atom": 106, "magnetic_order": "none"}, "run_times": {"this_property": ["Our DFT code, r²SCAN single point with Bader charges (8 atoms, 240 k-points): 41 s on 4 vCPUs (Intel Xeon)."]}}